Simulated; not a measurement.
{"formula": "C16H12N3O4Re", "space_group": "P-1", "property": "spin–orbit splittings at the band edges", "method": {"name": "r²SCAN with spin–orbit coupling", "program": "dft", "known_error": "In our tests on 11 semiconductors with no atom heavier than tellurium, r²SCAN's split-off energies were typically 5% under the measured ones (in Carrier and Wei, arXiv:cond-mat/0403409), while its gaps are usually too narrow, and its spin splittings have had only one test against measurement (Sakano et al., arXiv:1205.3005)."}, "notes": ["The bands, and so the gap, were made self-consistent with spin–orbit coupling, with no atom moved.", "The crystal has an inversion, which with time reversal keeps every level twofold, so no band's spins are split.", "Coordinates of k are in the reciprocal axes of the conventional cell.", "The remaining notes are on the crystal's structure and ground state.", "In a crystal of molecules, the gap in r²SCAN+rVV10 was typically 35 to 45% narrower than by G₀W₀ in our tests."], "values": {"r²SCAN_gap_without_the_coupling_eV": 2.53, "r²SCAN_gap_with_the_coupling_eV": 2.51, "valence_top_at": "zone-boundary point k = (0, 0, 0.5)", "conduction_bottom_at": "zone-boundary point k = (0.5, 0.5, 0)", "valence_spin_splitting_meV": 0, "valence_spin_splitting_coefficient_α_eV_Å": 0, "conduction_spin_splitting_meV": 0, "conduction_spin_splitting_coefficient_α_eV_Å": 0}, "structure": {"cell": {"a": 8.547, "b": 8.637, "c": 11.38, "alpha": 78.57, "beta": 90.15, "gamma": 69.31}, "sites": [["N", "2i", 0.1366, 0.5046, 0.1802], ["N", "2i", 0.1851, 0.3132, 0.4213], ["N", "2i", 0.2452, 0.1736, 0.2342], ["H", "2i", 0.0107, 0.8067, 0.7739], ["H", "2i", 0.0677, 0.1079, 0.9885], ["H", "2i", 0.1144, 0.8074, 0.357], ["H", "2i", 0.1135, 0.2808, 0.7119], ["H", "2i", 0.1459, 0.8107, 0.5756], ["H", "2i", 0.2057, 0.7136, 0.1267], ["H", "2i", 0.2355, 0.5258, 0.879], ["H", "2i", 0.2934, 0.2288, 0.9896], ["H", "2i", 0.3, 0.3585, 0.5634], ["H", "2i", 0.4532, 0.094, 0.7226], ["H", "2i", 0.4926, 0.8179, 0.1622], ["H", "2i", 0.4783, 0.9837, 0.8728], ["Re", "2i", 0.3667, 0.3297, 0.2873], ["C", "2i", 0.0157, 0.4383, 0.1793], ["C", "2i", 0.0331, 0.7696, 0.4204], ["C", "2i", 0.0473, 0.2356, 0.9405], ["C", "2i", 0.0502, 0.7725, 0.5413], ["C", "2i", 0.0624, 0.2672, 0.3826], ["C", "2i", 0.0683, 0.2587, 0.2513], ["C", "2i", 0.0936, 0.2788, 0.6185], ["C", "2i", 0.1062, 0.6646, 0.1214], ["C", "2i", 0.1414, 0.4684, 0.8795], ["C", "2i", 0.1727, 0.3033, 0.9411], ["C", "2i", 0.1991, 0.3211, 0.537], ["C", "2i", 0.2895, 0.0211, 0.2055], ["C", "2i", 0.4261, 0.5018, 0.3385], ["C", "2i", 0.4557, 0.8367, 0.6042], ["C", "2i", 0.4741, 0.9351, 0.1916], ["C", "2i", 0.4895, 0.6768, 0.8409], ["O", "2i", 0.1887, 0.9517, 0.1886], ["O", "2i", 0.3514, 0.9351, 0.5343], ["O", "2i", 0.4028, 0.6866, 0.9197], ["O", "2i", 0.4589, 0.6068, 0.3707]], "relaxed_in": "r²SCAN+rVV10", "starting_structure": "a measured one from the Crystallography Open Database"}, "ground_state": {"method": "r²SCAN+rVV10", "program": "dft", "energy_above_hull_meV_per_atom": 202, "magnetic_order": "none"}, "notes_on_the_results": {"notes": ["Without the coupling, neither edge is a threefold level that lies clear of the other bands, so no split-off energy is given."]}, "run_times": {"this_property": ["r²SCAN single point, 2 runs (72 atoms): 8 s (18 k-points) and 17 s (60 k-points) on 16 vCPUs (AMD EPYC).", "r²SCAN single point with band energies, 2 runs (72 atoms, 18 k-points): 34 s (bands at 46 k-points) and 73 s (bands at 95 k-points) on 16 vCPUs (Intel Xeon).", "r²SCAN+SOC single point with band energies (72 atoms, 18 k-points, with a search for the band edges over many further k-points): 53 s on 16 vCPUs (Intel Xeon).", "Together these used 49 vCPU-minutes."]}}